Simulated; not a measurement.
{"formula": "Na2MgPaS4", "space_group": "P2/m", "property": "electric field gradients and quadrupole couplings", "method": {"name": "r²SCAN", "program": "dft", "known_error": "In our tests on 74 crystals, none a known magnet or with a U, 83 quadrupole couplings lay typically 10% from the measured ones, but small ones can be far off, and in four salts with nearly degenerate d orbitals Fe's Mössbauer splittings were mostly 1.6 to 3 times too large."}, "notes": ["The gradients are for atoms at rest. Vzz is the tensor's principal value of largest size. A coupling is the size of eQVzz/h, for the isotope's tabulated quadrupole moment Q (Stone, IAEA, INDC(NDS)-0833, 2021). A site's number counts its element's sites in the structure's order.", "Spin–orbit coupling is left out, which can move the gradients at and beside Pa. In our tests it moved some heavy elements' by next to nothing, and Bi's in Bi₂Se₃ by over half.", "The gradients are those of the magnetic state, whose order, uneven filling of the orbitals or slight distortion can give a site a gradient or an asymmetry that the structure's symmetry forbids. Where it makes a site's atoms differ, the largest is given. An NQR line leaves out the hyperfine field of that order, which would split it.", "The remaining notes are on the crystal's structure and ground state.", "Few compounds of Pa have been made, so a missing competing phase is likelier than usual.", "A partly filled 5f shell has several states in r²SCAN, and a calculation can end in one that is up to 0.1 eV per atom above the lowest, with another gap and another ranking of the magnetic orders.", "r²SCAN puts the filled 5f levels of protactinium too high and the empty ones too low, so the real gap may be much wider than r²SCAN's.", "r²SCAN can choose the wrong magnetic order, or give one to a crystal that really has none."], "caution": "Some of these results are doubtful; see the notes after them.", "structure": {"cell": {"a": 6.706, "b": 3.876, "c": 7.025, "beta": 108.33}, "sites": [["Na", "1a", 0, 0, 0], ["Na", "1e", 0.5, 0.5, 0], ["Mg", "1f", 0, 0.5, 0.5], ["Pa", "1g", 0.5, 0, 0.5], ["S", "2m", 0.2353, 0, 0.7177], ["S", "2n", 0.2495, 0.5, 0.2663]], "relaxed_in": "r²SCAN", "starting_structure": "a calculated one from the Alexandria database"}, "values": {"sites": {"Na1": {"Vzz_1e21_V_per_m2": -0.27, "asymmetry": 0.92, "Vzz_axis": "at 49° to its shortest bond (to S)", "isotope": "23Na", "quadrupole_coupling_size_MHz": 0.675, "highest_NQR_line_MHz": 0.382}, "Na2": {"Vzz_1e21_V_per_m2": -0.28, "asymmetry": 0.31, "Vzz_axis": "at 46° to its shortest bond (to S)", "isotope": "23Na", "quadrupole_coupling_size_MHz": 0.702, "highest_NQR_line_MHz": 0.357}, "Mg": {"Vzz_1e21_V_per_m2": 0.37, "asymmetry": 0.48, "isotope": "25Mg", "quadrupole_coupling_size_MHz": 1.8, "highest_NQR_line_MHz": 0.518}, "Pa": {"Vzz_1e21_V_per_m2": null}, "S1": {"Vzz_1e21_V_per_m2": -2.65, "asymmetry": 0.1, "isotope": "33S", "quadrupole_coupling_size_MHz": 4.45, "highest_NQR_line_MHz": 2.23}, "S2": {"Vzz_1e21_V_per_m2": 2.19, "asymmetry": 0.26, "isotope": "33S", "quadrupole_coupling_size_MHz": 3.68, "highest_NQR_line_MHz": 1.86}}}, "ground_state": {"method": "r²SCAN", "program": "dft", "energy_above_hull_meV_per_atom": 36, "magnetic_order": "antiferromagnetic", "kind_of_order_is_decided_in_this_method": false}, "notes_on_the_results": {"notes": ["In 10²¹ V/m², Vzz comes out as +14.0 (asymmetry 0.37) at Pa. That isn't given as a value, since the f shell may be partly filled, and this calculation can't be relied on for which of its orbitals are filled.", "Where the asymmetry is near 1, Vzz's sign and axis say little.", "The remaining notes are on the crystal's structure and ground state.", "The ground state's moments on protactinium are the spins alone, without the orbital moments that spin–orbit coupling brings. The real moments on protactinium, and their order, may be quite different, or they may vanish.", "The magnetic order is undecided, since the lowest states are too close to rank with confidence."]}, "run_times": {"this_property": ["r²SCAN single point with electric field gradients, 2 runs (16 atoms, spin-polarised): 53 s (252 k-points) and 2.4 min (576 k-points) on 16 vCPUs (Intel Xeon)."]}}